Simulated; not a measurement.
{"formula": "C11H11NO3", "space_group": "P-1", "property": "spin–orbit splittings at the band edges", "method": {"name": "r²SCAN with spin–orbit coupling", "program": "dft", "known_error": "In our tests on 11 semiconductors with no atom heavier than tellurium, r²SCAN's split-off energies were typically 5% under the measured ones (in Carrier and Wei, arXiv:cond-mat/0403409), while its gaps are usually too narrow, and its spin splittings have had only one test against measurement (Sakano et al., arXiv:1205.3005)."}, "notes": ["The bands, and so the gap, were made self-consistent with spin–orbit coupling, with no atom moved.", "The crystal has an inversion, which with time reversal keeps every level twofold, so no band's spins are split.", "Coordinates of k are in the reciprocal axes of the conventional cell.", "The remaining notes are on the crystal's structure and ground state.", "In a crystal of molecules, the gap in r²SCAN+rVV10 was typically 35 to 45% narrower than by G₀W₀ in our tests."], "structure": {"cell": {"a": 5.586, "b": 8.877, "c": 10.276, "alpha": 102.25, "beta": 102.64, "gamma": 100.64}, "sites": [["C", "2i", 0.0043, 0.2407, 0.0075], ["C", "2i", 0.055, 0.4384, 0.7429], ["C", "2i", 0.0504, 0.7132, 0.1204], ["C", "2i", 0.0904, 0.1266, 0.2393], ["C", "2i", 0.1016, 0.7978, 0.4564], ["C", "2i", 0.1574, 0.9207, 0.8535], ["C", "2i", 0.1798, 0.6903, 0.3424], ["C", "2i", 0.2411, 0.2881, 0.0987], ["C", "2i", 0.2378, 0.7734, 0.2369], ["C", "2i", 0.2827, 0.2265, 0.2147], ["C", "2i", 0.3874, 0.6188, 0.4086], ["H", "2i", 0.0538, 0.1536, 0.5876], ["H", "2i", 0.044, 0.729, 0.5256], ["H", "2i", 0.1181, 0.0773, 0.3275], ["H", "2i", 0.2628, 0.8962, 0.5172], ["H", "2i", 0.3153, 0.5472, 0.4722], ["H", "2i", 0.3628, 0.9006, 0.0381], ["H", "2i", 0.3928, 0.3661, 0.078], ["H", "2i", 0.3999, 0.8701, 0.2535], ["H", "2i", 0.4529, 0.5451, 0.3315], ["H", "2i", 0.4516, 0.2862, 0.5249], ["H", "2i", 0.4714, 0.2593, 0.2838], ["O", "2i", 0.1329, 0.4126, 0.8708], ["O", "2i", 0.17, 0.5464, 0.7109], ["O", "2i", 0.3422, 0.0119, 0.838], ["N", "2i", 0.1853, 0.8604, 0.9677]], "relaxed_in": "r²SCAN+rVV10", "starting_structure": "a measured one from the Crystallography Open Database"}, "values": {"r²SCAN_gap_without_the_coupling_eV": 2.57, "r²SCAN_gap_with_the_coupling_eV": 2.57, "valence_top_at": "near k = (0.25, 0.33, 0)", "conduction_bottom_at": "zone-boundary point k = (0.5, 0, 0)", "valence_spin_splitting_meV": 0, "valence_spin_splitting_coefficient_α_eV_Å": 0, "conduction_spin_splitting_meV": 0, "conduction_spin_splitting_coefficient_α_eV_Å": 0}, "ground_state": {"method": "r²SCAN+rVV10", "program": "dft", "energy_above_hull_meV_per_atom": 193, "magnetic_order": "none"}, "notes_on_the_results": {"notes": ["Without the coupling, neither edge is a threefold level that lies clear of the other bands, so no split-off energy is given."]}, "run_times": {"this_property": ["r²SCAN single point, 2 runs (52 atoms): 7 s (24 k-points) and 17 s (96 k-points) on 16 vCPUs (AMD EPYC).", "r²SCAN single point with band energies, 2 runs (52 atoms, 24 k-points): 9 s (bands at 30 k-points) and 18 s (bands at 70 k-points) on 16 vCPUs (AMD EPYC).", "r²SCAN+SOC single point with band energies (52 atoms, 24 k-points, with a search for the band edges over many further k-points): 16 s on 16 vCPUs (AMD EPYC).", "Together these used 18 vCPU-minutes."]}}